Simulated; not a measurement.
{"formula": "Ta2VFe", "space_group": "P4/mmm", "property": "magnetic ground state among collinear orders", "method": {"name": "r²SCAN", "program": "dft", "known_error": "On metals of V to Ni other than oxides and halides in our tests, it told rightly whether a magnet has a net moment or is an antiferromagnet in 82 of 96, made strong magnets' net moments 14% too large on average, and gave moments to 13 of 22 that have no magnetic order. Its competing phases and elements may have used any of our builds. Put on one zero, their energies agreed within 0.13 meV per atom in nine of ten, but about one magnetic run in fifty ended in another state."}, "notes": ["The moments are spins alone, and a site's is that within a sphere whose radius is about 0.4 of its atom's shortest bond.", "The values with spin–orbit coupling rest on a further run, with no atom moved and the spins started along c. All the others leave it out.", "The polarisation is averaged over about 0.1 eV.", "Moments that are too large can reverse the polarisation's sign, as they do in iron.", "r²SCAN puts the magnetic metals Cr, Fe and Co too low in energy beside many of their compounds, so one that has been made can seem unstable, most of all where that element is among its competing phases.", "In our tests r²SCAN made most magnetic metals' net moments too large, a few by over half. A weak moment can be several times too large, and even a large one may not be real."], "caution": "Some of these results are doubtful; see the notes after them.", "values": {"magnetic_order": "ferrimagnetic", "kind_of_order_is_decided_in_this_method": true, "net_moment_μB_per_formula_unit": 0.03, "magnetisation_T": 0.007, "site_moments_μB": {"Ta": -0.16, "V": -0.66, "Fe": 1.46}, "spin_polarisation_at_fermi_level_percent": 13, "with_spin_orbit": {"sizes_of_spin_moments_μB": {"Ta": 0.16, "V": 0.67, "Fe": 1.48}, "net_spin_moment_μB_per_formula_unit": 0.05}, "without_it_on_the_same_k_points": {"sizes_of_spin_moments_μB": {"Ta": 0.16, "V": 0.67, "Fe": 1.46}, "net_spin_moment_μB_per_formula_unit": 0.02}, "list_of_orders": [{"order": "the ground state's order (spins opposed in none of the V–V pairs at 3.09 Å, none of the Fe–Fe pairs at 3.09 Å, all of the Fe–V pairs at 3.13 Å and none of the Fe–Fe pairs at 6.26 Å)", "energy_meV_per_magnetic_atom": 0}, {"order": "spins opposed in none of the Fe–Fe pairs at 3.09 Å and all at 6.26 Å (no moment on V)", "energy_meV_per_magnetic_atom": 5.1}, {"order": "spins opposed in half of the V–V pairs at 3.09 Å, half of the Fe–Fe pairs at 3.09 Å, none of the Fe–V pairs at 3.13 Å and none of the Fe–Fe pairs at 6.26 Å", "energy_meV_per_magnetic_atom": 11.4}, {"order": "spins opposed in all of the V–V pairs at 3.09 Å, all of the Fe–Fe pairs at 3.09 Å, all of the Fe–V pairs at 3.13 Å and none of the Fe–Fe pairs at 6.26 Å", "energy_meV_per_magnetic_atom": 46}]}, "structure": {"cell": {"a": 3.088, "c": 6.281}, "sites": [["Ta", "2g", 0, 0, 0.2569], ["V", "1c", 0.5, 0.5, 0], ["Fe", "1d", 0.5, 0.5, 0.5]], "relaxed_in": "r²SCAN", "starting_structure": "a calculated one from the Alexandria database"}, "ground_state": {"method": "r²SCAN", "program": "dft", "energy_above_hull_meV_per_atom": 57}, "notes_on_the_results": {"notes": ["By their coarse meshes of k-points, the list's energies can be several meV off.", "Spins are parallel out to 3.09 Å, and opposed in all of the Fe–V pairs at 3.14 Å and in none of the Fe–Fe pairs at 4.37 Å.", "This is the lowest state found from 16 collinear starts. The list's distances and energies, per V or Fe atom, are from rougher runs with fewer k-points, on the structure relaxed from parallel spins. Some spins of a parallel start turned over by themselves, so there is no relaxed parallel state to compare with. The list leaves out further states, from +29 up."]}}